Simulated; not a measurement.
{"formula": "SnGeO3", "space_group": "R-3", "property": "surface energy and band edges", "of": {"face": "(0 0 0 1)", "termination": "Sn, with 3 O at 1.16 Å beneath it as cut"}, "method": {"name": "r²SCAN+rVV10 on a slab, with HSE06 for the band edges that are marked so", "program": "dft", "known_error": "In our tests on ten faces, ionisation energies were on average 0.4 eV off in HSE06 and 0.8 in r²SCAN, and up to 1.1 and 1.7 too low (MgO), and seven faces' affinities 0.3 and 0.4 eV off on average, and up to 0.9 and 1.2; the surface energy is untested."}, "notes": ["Layers, chains or molecules can stay where the learned potential left them, with forces under the limit, so the outer atoms' moves are unsure.", "The cut breaks no bond between nearest neighbours.", "The slab is bare and stoichiometric. A learned potential (PET-OMat) chose its cut and starting positions, from which r²SCAN+rVV10 relaxed it, with its middle held. A reconstruction may have been missed.", "The values leave out spin–orbit coupling.", "The remaining notes are on the crystal's structure and ground state.", "The gap in r²SCAN+rVV10 is typically 20 to 30% too narrow, by our tests."], "caution": "The crystal's structure or ground state is in some doubt; see the notes after the results.", "values": {"surface_energy_J_per_m2": 0.14, "cleavage_energy_meV_per_A2": 17.6, "ionisation_energy_eV": 4.93, "electron_affinity_eV": 2.69, "ionisation_energy_hse06_eV": 5.11, "electron_affinity_hse06_eV": 2.3, "gap_at_face_eV": 2.24, "tensile_surface_stress_averaged_over_directions_N_per_m": 0.1, "outer_atoms_move_out_from_slab_middle_A": {"Sn": 0.01}}, "structure": {"cell": {"a": 4.924, "c": 20.861}, "sites": [["Sn", "6c", 0, 0, 0.1055], ["Ge", "6c", 0, 0, 0.3332], ["O", "18f", 0.0005, 0.3638, 0.0499]], "relaxed_in": "r²SCAN+rVV10", "starting_structure": "a calculated one from the Open Quantum Materials Database", "slab": {"atoms": 30, "thickness_A": 20.9, "surface_cell": {"a": 4.92, "b": 4.92, "gamma": 120.0}}}, "ground_state": {"method": "r²SCAN+rVV10", "program": "dft", "energy_above_hull_meV_per_atom": 22, "magnetic_order": "none"}, "notes_on_the_results": {"notes": ["The remaining notes are on the crystal's structure and ground state.", "Only estimates put some other structures of this formula higher, so one may still be lower. They rest partly on a stored DFT result in the DFT code's r²SCAN, shifted by a fit to the scale of the DFT code's r²SCAN+rVV10, and partly on structures that a learned potential relaxed, and DFT didn't."]}, "run_times": {"this_property": ["The learned potential PET-OMat, first guess at the structure, which DFT may not use (10 atoms): 10 s on 4 vCPUs (Intel Xeon).", "The learned potential PET-OMat, screening and relaxations of candidate slabs (at most 128 atoms, 14 faces): 4.8 min on 16 vCPUs (AMD EPYC).", "r²SCAN+rVV10 relaxation in a fixed cell (20 atoms, 16 k-points, cell with vacuum, 4 steps): 17 s on 4 vCPUs (Intel Xeon).", "r²SCAN+rVV10 single point, 2 runs: 8 s (20 atoms, 25 k-points, cell with vacuum) and 9 s (10 atoms, 100 k-points) on 4 vCPUs.", "r²SCAN+rVV10 relaxation in a fixed cell (30 atoms, 16 k-points, cell with vacuum, 2 steps): 13 s on 16 vCPUs (Intel Xeon).", "r²SCAN+rVV10 single point (30 atoms, 25 k-points, cell with vacuum): 9 s on 16 vCPUs (Intel Xeon).", "r²SCAN+rVV10 single point (20 atoms, 9 k-points, cell with vacuum): 13 s on 4 vCPUs (Intel Xeon).", "r²SCAN+rVV10 single point with band energies (30 atoms, 25 k-points, bands at 14 k-points, cell with vacuum): 16 s on 16 vCPUs (Intel Xeon).", "r²SCAN+rVV10 single point with band energies, 2 runs (10 atoms, bands at 1 k-point): 7 s (49 k-points) and 10 s (81 k-points) on 4 vCPUs (Intel Xeon).", "HSE06 single point with band energies (10 atoms, 81 k-points, bands at 2 k-points): 51 s on 16 vCPUs (Intel Xeon).", "HSE06 single point (20 atoms, 9 k-points, cell with vacuum): 27 s on 16 vCPUs (Intel Xeon).", "Together these used 1.9 vCPU-hours."]}}